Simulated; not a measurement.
{"formula": "Nb5Sb4", "space_group": "I4/m", "property": "Bader charges", "method": {"name": "r²SCAN, with Bader's analysis of the density", "program": "our DFT code", "known_error": "In our tests on over 100 crystals, our DFT code's and VASP's mean charges of an element differed by 0.01 e in the median, and by about 0.3 e at most, in perchlorates, where our DFT code's match a calculation with all the electrons."}, "notes": ["Sites are numbered by element in the order of the structure's list, and are given only where an element's atoms differ by 0.05 e or more.", "A Bader charge is not an oxidation state: in a salt it's usually smaller, and in an alloy it also counts how the atoms share the space.", "Our own script averages the atoms' charges, and gives any maximum of the density on a bond between two like atoms of a non-metal or metalloid to those atoms.", "Electrons between the atoms, as in an electride, count as an atom's unless the density has a maximum there.", "The values leave out spin–orbit coupling."], "caution": "The crystal's structure or ground state is in some doubt; see the notes after the results.", "values": {"mean_charges_e": {"Nb": 0.64, "Sb": -0.8}, "charges_of_unlike_sites_e": {"Nb1": 0.41, "Nb2": 0.7}, "mean_basin_volumes_Å3": {"Nb": 16.8, "Sb": 27.3}}, "structure": {"cell": {"a": 10.386, "c": 3.581}, "sites": [["Nb", "2a", 0, 0, 0], ["Nb", "8h", 0.3113, 0.3733, 0], ["Sb", "8h", 0.0543, 0.2913, 0]], "relaxed_in": "r²SCAN", "starting_structure": "a measured one from the Crystallography Open Database"}, "ground_state": {"method": "r²SCAN", "program": "our DFT code", "energy_above_hull_meV_per_atom": 0, "magnetic_order": "none"}, "notes_on_the_results": {"notes": ["The remaining notes are on the crystal's structure and ground state.", "Learned potentials relaxed some other structures of this formula and put them higher, and DFT didn't calculate them, so one may still be lower."]}, "run_times": {"this_property": ["Our DFT code, r²SCAN single point with Bader charges (9 atoms, 648 k-points): 7 s on 16 vCPUs (AMD EPYC)."]}}